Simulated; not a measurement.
{"material": "amorphous SiO₂/largely crystalline HfO₂ with an oxide layer of 75% Sm and 25% Al", "family": "dipole layers between amorphous silica and largely crystalline hafnia", "design": {"dopant": "Sm", "codopant": "Al", "share": 25}, "added_cations_1e14_per_cm2": {"Al": 1.81, "Sm": 5.44}, "method": "Learned potentials made this structure. NEP89 quenched the two films, and PET-MAD relaxed them, and then, with every mass set to 25 u, melted the middle of the stack at 5000 K, held it at 3200 K for 4.5 ps, cooled it to 1400 K in 9 ps and then to 100 K, and relaxed it. r²SCAN in our DFT code at 500 eV (PAW, Γ point, dipole correction) then relaxed it for up to 12 steps, towards 0.12 eV/Å. Atoms tagged 0 stayed where the potentials put them, and those tagged 2 moved as one body. The undoped stacks' and crystalline oxides' values were calculated beforehand in our DFT code, with the same PAW files. A threshold shift is the vacuum step of a blank, which is the same stack with a layer of HfO₂, less this stack's. The learned potential is poor for open 4f shells, so it melted Y in place of Sm, and only the DFT relaxation tells the two apart. There Sm is trivalent, with its 4f electrons held in the core, so their levels are left out of the gap.", "check_against_measurements": "This method missed its check: for six elements, differences between mean shifts were 0.32 V off, where 0.25 was allowed and predicting no change gives 0.44. That supports a large change's direction, and not its size. The other quantities are unchecked. Measured with Al alone, in other stacks: +40 mV for each 10¹⁴/cm² (Suarez-Segovia et al., IEEE Electron Device Letters), and +0.12 V for 0.56 nm of its oxide (Zheng et al., IEEE Transactions on Electron Devices, 2022). No measured shift was compared for Sm.", "limits": "There is no silicon channel, gate metal or fixed charge, and the layer was put at the interface by hand. The potentials have no explicit long-range electrostatics. PET-MAD's energies favour large dipoles more than r²SCAN's do, so it probably exaggerates differences between layers. The slab's free faces can set its gap. The melt's height is fixed by an assumed volume for each oxide, which the added thickness mostly repeats.", "note": "This is one small glass. Its step scatters from glass to glass by 0.6 to 1.2 V, depending on the layer, so only the mean of many is a prediction. A state's shares are as our DFT code divides it among the atoms, and another division would give other shares.", "caution": "Some of these results are doubtful; see the notes after them.", "zero_of_the_shifts": "The blank only adds HfO₂ to HfO₂, which should shift nothing, yet its vacuum step lies 0.26 ± 0.05 V from that of the stack with no layer, for an unknown cause. So the zero of these shifts is unsure by about that much, and those from the blank were mostly more negative than the measured ones.", "threshold_shift_of_all_cells_V": {"mean": -0.41, "standard_error": 0.08, "cells": 128, "mean_from_the_stack_with_no_layer": -0.145}, "r2SCAN": {"vacuum_step_hafnia_less_silica_eV": -0.919, "slab_gap_eV": 3.663, "highest_filled_state_shares": {"Si": 0.0, "O": 0.94, "Hf": 0.05, "Al": 0.0, "Sm": 0.01}, "lowest_empty_state_shares": {"Si": 0.04, "O": 0.5, "Hf": 0.4, "Al": 0.01, "Sm": 0.06}, "threshold_shift_V": -0.864, "largest_force_left_eV_per_angstrom": 0.099, "dopants": {"Al": {"effective_coordination_number": 4.59, "oxygen_bond_angstrom": 1.841, "share_of_its_oxygens_on_Si": 0.4, "share_of_its_oxygens_on_Hf": 0.6}, "Sm": {"effective_coordination_number": 5.33, "oxygen_bond_angstrom": 2.313, "share_of_its_oxygens_on_Si": 0.29, "share_of_its_oxygens_on_Hf": 0.71}}, "Si_O_Si_bridges": 44, "oxygens_on_one_Si": 8, "O_O_bonds": 0}, "structure_from_the_learned_potentials": {"cell_angstrom": [10.5, 10.5, 29.0], "elements": "Si Si Si O O Si O Si O O O O O Si O Si O Si O O O Si O O Si O O O O O Si Si Si O Si Si O Si O O O O Si O Si O O O O O Si Si O O O Si Si O O O Si O O Si O O O O O O O O O O Hf O Hf Hf Hf O O Hf O O O O O O Hf Hf O Hf Hf O O Hf Hf O O Hf Hf Hf O O O Hf O Hf O Hf Hf O O O O O Hf O O Hf O O O O O O O O O O Hf O O O O O Hf O O Hf O O O Hf Al Sm O Sm O Sm O O Sm O O O Sm O O O Al Sm O O", "tags": "01111111100001010101110111110010001100111110011111000000000100001001011121112222112112211221212212122121211122121112112211112121121122212122222111111111111111111111", "positions_angstrom": [[6.223, 4.49, 6.544], [5.959, 4.286, 9.577], [8.378, 2.884, 10.767], [4.53, 2.778, 12.796], [8.411, 6.118, 12.996], [1.455, 5.529, 10.778], [1.044, 4.92, 9.344], [10.025, 6.071, 13.205], [0.228, 5.422, 11.849], [4.187, 0.811, 5.893], [7.568, 8.087, 5.995], [6.368, 3.982, 8.072], [7.666, 4.291, 5.796], [4.579, 6.968, 12.357], [9.73, 7.758, 7.476], [4.867, 1.326, 13.525], [4.166, 2.169, 8.088], [7.444, 10.208, 12.334], [9.373, 4.705, 7.73], [8.913, 0.32, 12.627], [3.933, 0.181, 12.868], [3.042, 0.494, 11.501], [4.89, 8.663, 6.348], [1.991, 1.642, 11.863], [7.39, 7.222, 12.463], [5.468, 5.796, 9.492], [7.309, 7.143, 10.846], [6.863, 9.972, 10.848], [3.679, 10.112, 8.187], [10.27, 10.38, 7.204], [7.426, 0.083, 9.408], [9.988, 9.17, 8.218], [6.169, 7.696, 6.804], [6.127, 0.39, 8.369], [5.994, 7.248, 9.88], [4.133, 3.971, 11.726], [9.416, 6.224, 5.447], [9.2, 7.764, 5.942], [9.756, 3.316, 10.066], [2.523, 4.448, 11.551], [3.272, 7.302, 13.161], [10.438, 8.883, 11.238], [1.288, 8.639, 10.408], [8.571, 9.499, 8.895], [10.389, 3.931, 8.743], [4.811, 7.754, 10.902], [7.983, 1.515, 9.949], [7.245, 4.001, 10.504], [1.836, 7.076, 10.532], [7.986, 8.717, 12.883], [9.216, 4.729, 6.1], [3.746, 9.859, 6.567], [6.428, 7.874, 8.428], [5.076, 3.48, 5.938], [2.205, 9.547, 6.026], [0.645, 10.102, 5.871], [0.906, 2.618, 6.201], [0.977, 9.071, 8.838], [0.717, 1.18, 5.399], [4.718, 3.52, 10.292], [3.995, 2.358, 6.467], [5.842, 6.102, 6.506], [2.51, 2.918, 6.075], [4.596, 0.791, 8.85], [4.224, 0.869, 10.407], [0.59, 2.769, 7.821], [10.373, 3.712, 5.524], [2.434, 9.581, 11.027], [10.183, 8.895, 5.176], [5.96, 7.296, 13.194], [6.48, 0.761, 13.225], [4.806, 5.348, 12.188], [9.852, 4.632, 22.002], [1.042, 9.27, 16.615], [10.061, 1.98, 19.611], [6.339, 4.555, 19.082], [1.103, 0.496, 22.295], [6.352, 8.405, 23.392], [2.848, 3.158, 23.394], [6.352, 9.879, 22.003], [4.912, 0.779, 20.135], [6.568, 9.707, 19.661], [6.351, 1.906, 21.81], [1.05, 0.667, 20.217], [7.408, 2.738, 15.531], [4.6, 1.862, 23.767], [1.102, 1.867, 23.768], [8.152, 2.628, 19.199], [6.044, 2.72, 19.73], [9.851, 3.16, 23.395], [2.853, 9.882, 22.009], [9.72, 7.156, 19.665], [6.348, 3.157, 23.394], [7.852, 8.16, 19.376], [1.102, 7.115, 23.768], [9.855, 8.409, 23.396], [2.968, 8.227, 19.873], [2.852, 1.909, 21.809], [3.987, 3.185, 19.731], [4.601, 0.495, 22.294], [4.599, 5.743, 22.288], [6.752, 4.436, 17.053], [6.355, 7.155, 21.805], [4.36, 5.86, 20.19], [8.097, 1.862, 23.766], [0.082, 0.367, 15.89], [1.268, 3.084, 19.37], [2.829, 1.44, 19.504], [8.102, 7.112, 23.761], [1.101, 5.748, 22.292], [6.323, 6.549, 19.524], [1.098, 4.309, 23.821], [3.032, 1.62, 17.456], [8.664, 0.258, 15.484], [2.305, 3.385, 14.866], [4.6, 4.303, 23.816], [8.44, 1.899, 14.134], [1.081, 5.762, 20.21], [9.858, 1.911, 21.811], [2.852, 8.407, 23.394], [2.809, 7.033, 18.318], [6.357, 10.242, 17.781], [5.874, 2.506, 17.708], [8.09, 0.369, 20.217], [8.1, 4.304, 23.817], [8.208, 5.859, 20.225], [9.854, 9.881, 22.008], [5.074, 8.306, 19.718], [10.026, 1.237, 17.702], [6.351, 4.629, 22.002], [2.685, 4.774, 19.433], [0.916, 8.353, 19.408], [4.603, 7.11, 23.761], [2.85, 7.158, 21.808], [9.862, 7.161, 21.808], [5.042, 4.553, 15.862], [8.1, 5.744, 22.29], [2.743, 4.526, 17.431], [2.848, 4.631, 22.006], [8.101, 0.493, 22.295], [4.604, 9.552, 23.819], [8.1, 9.553, 23.82], [1.104, 9.557, 23.824], [3.675, 3.098, 16.185], [1.214, 7.75, 17.559], [2.01, 8.349, 14.581], [10.326, 2.136, 14.724], [7.767, 1.36, 17.28], [8.66, 4.68, 16.865], [4.011, 6.474, 16.5], [10.488, 7.58, 13.546], [0.599, 10.024, 14.052], [4.304, 10.303, 16.979], [10.427, 4.961, 14.282], [3.857, 8.577, 15.862], [6.047, 6.434, 17.512], [0.26, 4.972, 16.441], [1.687, 6.734, 16.016], [4.62, 1.414, 15.118], [10.299, 6.676, 17.817], [9.987, 9.261, 12.884], [1.048, 3.15, 13.156], [3.121, 9.938, 18.872], [8.67, 2.883, 12.355]]}, "structure_after_r2SCAN": {"cell_angstrom": [10.5, 10.5, 29.0], "elements": "Si Si Si O O Si O Si O O O O O Si O Si O Si O O O Si O O Si O O O O O Si Si Si O Si Si O Si O O O O Si O Si O O O O O Si Si O O O Si Si O O O Si O O Si O O O O O O O O O O Hf O Hf Hf Hf O O Hf O O O O O O Hf Hf O Hf Hf O O Hf Hf O O Hf Hf Hf O O O Hf O Hf O Hf Hf O O O O O Hf O O Hf O O O O O O O O O O Hf O O O O O Hf O O Hf O O O Hf Al Sm O Sm O Sm O O Sm O O O Sm O O O Al Sm O O", "tags": "01111111100001010101110111110010001100111110011111000000000100001001011121112222112112211221212212122121211122121112112211112121121122212122222111111111111111111111", "positions_angstrom": [[6.223, 4.49, 6.544], [5.964, 4.277, 9.574], [8.388, 2.872, 10.748], [4.49, 2.738, 12.717], [8.407, 6.105, 12.954], [1.473, 5.555, 10.716], [1.049, 4.93, 9.294], [10.025, 6.122, 13.13], [0.229, 5.482, 11.762], [4.187, 0.811, 5.893], [7.568, 8.087, 5.995], [6.368, 3.982, 8.072], [7.666, 4.291, 5.796], [4.608, 6.859, 12.311], [9.73, 7.758, 7.476], [4.831, 1.303, 13.452], [4.166, 2.169, 8.088], [7.388, 10.181, 12.277], [9.373, 4.705, 7.73], [8.854, 0.31, 12.515], [3.834, 0.174, 12.858], [3.026, 0.476, 11.439], [4.89, 8.663, 6.348], [1.982, 1.651, 11.645], [7.379, 7.206, 12.447], [5.467, 5.783, 9.474], [7.312, 7.128, 10.828], [6.821, 9.93, 10.794], [3.679, 10.112, 8.187], [10.27, 10.38, 7.204], [7.419, 0.075, 9.394], [9.988, 9.17, 8.218], [6.169, 7.696, 6.804], [6.127, 0.39, 8.369], [5.999, 7.231, 9.867], [4.126, 3.934, 11.654], [9.416, 6.224, 5.447], [9.2, 7.764, 5.942], [9.772, 3.305, 10.06], [2.55, 4.483, 11.455], [3.278, 7.066, 13.107], [10.415, 8.877, 11.182], [1.281, 8.632, 10.389], [8.571, 9.499, 8.895], [10.389, 3.931, 8.743], [4.813, 7.715, 10.895], [7.979, 1.502, 9.951], [7.247, 3.984, 10.504], [1.861, 7.091, 10.469], [7.922, 8.714, 12.862], [9.216, 4.729, 6.1], [3.746, 9.859, 6.567], [6.428, 7.874, 8.428], [5.076, 3.48, 5.938], [2.205, 9.547, 6.026], [0.645, 10.102, 5.871], [0.906, 2.618, 6.201], [0.977, 9.071, 8.838], [0.717, 1.18, 5.399], [4.722, 3.474, 10.23], [3.995, 2.358, 6.467], [5.842, 6.102, 6.506], [2.51, 2.918, 6.075], [4.596, 0.791, 8.85], [4.268, 0.816, 10.411], [0.59, 2.769, 7.821], [10.373, 3.712, 5.524], [2.438, 9.534, 11.042], [10.183, 8.895, 5.176], [5.951, 7.215, 13.188], [6.414, 0.73, 13.134], [4.897, 5.258, 12.108], [9.897, 4.654, 21.815], [1.132, 9.32, 16.464], [10.123, 2.077, 19.475], [6.365, 4.567, 18.898], [1.148, 0.519, 22.108], [6.397, 8.428, 23.205], [2.893, 3.181, 23.208], [6.397, 9.902, 21.816], [4.955, 0.797, 19.944], [6.616, 9.682, 19.52], [6.396, 1.929, 21.623], [1.077, 0.725, 20.048], [7.349, 2.698, 15.373], [4.645, 1.885, 23.58], [1.147, 1.89, 23.581], [8.201, 2.686, 19.139], [6.078, 2.757, 19.605], [9.897, 3.183, 23.208], [2.898, 9.904, 21.822], [9.759, 7.177, 19.472], [6.394, 3.18, 23.207], [7.9, 8.157, 19.189], [1.147, 7.138, 23.581], [9.9, 8.432, 23.21], [2.983, 8.233, 19.696], [2.897, 1.932, 21.622], [4.027, 3.217, 19.586], [4.646, 0.518, 22.107], [4.644, 5.766, 22.101], [6.777, 4.403, 16.877], [6.4, 7.178, 21.618], [4.414, 5.889, 20.003], [8.143, 1.885, 23.579], [0.156, 0.421, 15.789], [1.317, 3.165, 19.198], [2.858, 1.473, 19.352], [8.148, 7.135, 23.574], [1.146, 5.771, 22.105], [6.374, 6.552, 19.303], [1.143, 4.332, 23.634], [3.004, 1.661, 17.31], [8.748, 0.229, 15.37], [2.287, 3.383, 14.745], [4.645, 4.326, 23.629], [8.453, 1.862, 14.071], [1.154, 5.807, 20.026], [9.903, 1.934, 21.624], [2.898, 8.43, 23.208], [2.863, 7.09, 18.103], [6.452, 10.169, 17.637], [5.884, 2.491, 17.593], [8.128, 0.374, 20.017], [8.145, 4.327, 23.63], [8.255, 5.867, 20.037], [9.899, 9.904, 21.821], [5.1, 8.311, 19.487], [10.143, 1.307, 17.578], [6.396, 4.652, 21.816], [2.76, 4.809, 19.266], [0.942, 8.366, 19.212], [4.648, 7.133, 23.574], [2.896, 7.181, 21.621], [9.907, 7.184, 21.622], [5.096, 4.483, 15.645], [8.146, 5.766, 22.103], [2.823, 4.559, 17.261], [2.894, 4.654, 21.819], [8.146, 0.516, 22.108], [4.649, 9.575, 23.632], [8.145, 9.576, 23.633], [1.149, 9.58, 23.638], [3.686, 3.104, 16.037], [1.248, 7.755, 17.363], [2.074, 8.456, 14.357], [10.294, 2.219, 14.713], [7.838, 1.346, 17.215], [8.698, 4.521, 16.76], [4.075, 6.487, 16.19], [10.434, 7.641, 13.468], [0.586, 10.153, 13.887], [4.362, 10.304, 16.882], [10.447, 5.002, 14.17], [3.964, 8.642, 15.584], [6.142, 6.42, 17.292], [0.371, 4.859, 16.338], [1.715, 6.785, 15.828], [4.618, 1.416, 15.035], [10.324, 6.682, 17.63], [9.95, 9.305, 12.813], [0.954, 3.162, 12.977], [3.107, 9.978, 18.779], [8.746, 2.878, 12.32]]}, "notes_on_the_results": {"known_limit": "Where our DFT code holds a lanthanide's 4f shell in the core, it uses pslibrary's PAW files with an added f projector. That projector was set by agreement with VASP, so a repeat in VASP isn't wholly independent. "}, "run_times": ["melt and quench of 2 cells with the learned potential PET-MAD, 64 runs (164 atoms): 2,030 to 4,439 s each on 4 vCPUs (AMD EPYC, Intel Xeon).", "r²SCAN relaxation in our DFT code, 128 runs (164 atoms): 111 to 1,265 s each on 16 vCPUs (AMD EPYC, Intel Xeon).", "HSE06 single point in our DFT code, 4 runs (164 atoms): 467 to 897 s each on 16 vCPUs (AMD EPYC, Intel Xeon)."]}